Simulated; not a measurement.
{"formula": "CsRbTl2Br4", "space_group": "P2/m", "property": "electric field gradients and quadrupole couplings", "method": {"name": "r²SCAN+rVV10", "program": "dft", "known_error": "In our tests on 74 crystals, 83 quadrupole couplings of various elements lay typically 10% from the measured ones, and within 25% four times in five, though small ones can be far off."}, "notes": ["The gradients are for atoms at rest. Vzz is the tensor's principal value of largest size. A coupling is the size of eQVzz/h, for the isotope's tabulated quadrupole moment Q (Stone, IAEA, INDC(NDS)-0833, 2021). A site's number counts its element's sites in the structure's order.", "Spin–orbit coupling is left out, which can move the gradients at and beside Tl. In our tests it moved some heavy elements' by next to nothing, and Bi's in Bi₂Se₃ by over half.", "We haven't compared a gradient at Tl1 and Tl2 with measurement, so the known error doesn't cover it.", "The remaining notes are on the crystal's structure and ground state.", "Without spin–orbit coupling, the gap in r²SCAN+rVV10 of a halide of Tl or Pb is typically about 10% too narrow.", "With spin–orbit coupling a gap in r²SCAN+rVV10 is usually too narrow, so it needn't be nearer the real one than the gap without."], "structure": {"cell": {"a": 8.328, "b": 4.825, "c": 8.38, "beta": 109.5}, "sites": [["Cs", "1a", 0, 0, 0], ["Rb", "1f", 0, 0.5, 0.5], ["Tl", "1e", 0.5, 0.5, 0], ["Tl", "1g", 0.5, 0, 0.5], ["Br", "2m", 0.2628, 0, 0.7476], ["Br", "2n", 0.2685, 0.5, 0.263]], "relaxed_in": "r²SCAN+rVV10", "starting_structure": "a calculated one from the Alexandria database"}, "values": {"sites": {"Cs": {"Vzz_1e21_V_per_m2": -2.1, "asymmetry": 0.76, "isotope": "133Cs", "quadrupole_coupling_size_MHz": 0.174, "highest_NQR_line_MHz": 0.035}, "Rb": {"Vzz_1e21_V_per_m2": -1.22, "asymmetry": 0.51, "isotope": "87Rb", "quadrupole_coupling_size_MHz": 3.95, "highest_NQR_line_MHz": 2.06}, "Tl1": {"Vzz_1e21_V_per_m2": 1.96, "asymmetry": 0.62}, "Tl2": {"Vzz_1e21_V_per_m2": 1.67, "asymmetry": 0.73}, "Br1": {"Vzz_1e21_V_per_m2": -1.55, "asymmetry": 0.16, "Vzz_axis": "along its bonds to Cs and Tl", "isotope": "79Br", "quadrupole_coupling_size_MHz": 11.6, "highest_NQR_line_MHz": 5.81}, "Br2": {"Vzz_1e21_V_per_m2": 1.55, "asymmetry": 0.32, "Vzz_axis": "along its bonds to Rb and Tl", "isotope": "79Br", "quadrupole_coupling_size_MHz": 11.6, "highest_NQR_line_MHz": 5.87}}}, "ground_state": {"method": "r²SCAN+rVV10", "program": "dft", "energy_above_hull_meV_per_atom": 40, "magnetic_order": "none"}, "notes_on_the_results": {"notes": ["By Löwdin's projections, Br1's p orbital along the axis of Vzz holds 1.82 electrons, and the two across it 1.85 each on average; Br2's p orbital along the axis of Vzz holds 1.84 electrons, and the two across it 1.80 each on average. These counts move charge from anions to cations, so they compare only between sites with like neighbours, and to about 0.03 electron. In our tests an imbalance of under 0.2 electron followed the gradient poorly."]}, "run_times": {"this_property": ["r²SCAN+rVV10 single point with electric field gradients (8 atoms, 120 k-points): 20 s on 4 vCPUs (Intel Xeon).", "r²SCAN+rVV10 single point (8 atoms, 120 k-points): 35 s on 4 vCPUs (Intel Xeon).", "Together these used 3.7 vCPU-minutes."]}}